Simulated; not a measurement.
{"formula": "BaYCuTeS2", "space_group": "Cmcm", "property": "effective masses", "method": {"name": "r²SCAN+rVV10 without spin–orbit coupling or phonons, as the bare bands' conductivity masses, averaged over each edge's carriers at 300 K", "program": "The DFT code and BoltzTraP2 26.3.1", "known_error": "In our tests against HSE06 with spin–orbit coupling, r²SCAN's mean masses were 8% off for the electrons of 12 semiconductors and 13% off for the holes of nine, which were mostly too light."}, "notes": ["A carrier's mass is the harmonic mean over directions.", "The distance to the next band is the least at one k-point, among the states within 0.1 eV of the edge.", "Spin–orbit coupling on its heavy atoms can change the masses markedly.", "Coordinates of k are in the reciprocal axes of the conventional cell.", "The remaining notes are on the crystal's structure and ground state.", "r²SCAN+rVV10 puts Cu's and Ag's filled d levels too high, so such a compound's gap is typically 0.6 to 1.1 eV too narrow, and can close."], "values": {"electron_mass_mₑ": 0.68, "electron_masses_by_direction_mₑ": {"along a": 0.35, "along c": 0.96, "along b": 1.9}, "electron_density_of_states_mass_mₑ": 0.9, "effective_density_of_conduction_states_at_300_K_per_cm3": 2.2e+19, "conduction_bottom_at": "zone-boundary point k = (0, 1, 0)", "distance_to_the_next_conduction_band_eV": 0.39, "hole_mass_mₑ": 0.56, "hole_masses_by_direction_mₑ": {"along a": 0.24, "along c": 0.97, "along b": 7.5}, "hole_density_of_states_mass_mₑ": 0.99, "effective_density_of_valence_states_at_300_K_per_cm3": 2.5e+19, "valence_top_at": "Γ", "distance_to_the_next_valence_band_eV": 0.2}, "structure": {"cell": {"a": 4.093, "b": 14.381, "c": 10.97}, "sites": [["Ba", "4c", 0, 0.2197, 0.25], ["Y", "4a", 0, 0, 0], ["Cu", "4c", 0, 0.5239, 0.25], ["Te", "4c", 0, 0.9099, 0.25], ["S", "8f", 0, 0.3838, 0.5758]], "relaxed_in": "r²SCAN+rVV10", "starting_structure": "a calculated one from the Open Quantum Materials Database"}, "ground_state": {"method": "r²SCAN+rVV10", "program": "dft", "energy_above_hull_meV_per_atom": 66, "magnetic_order": "none"}, "run_times": {"this_property": ["r²SCAN+rVV10 single point with band energies, 6 runs (12 atoms, 80 k-points): from 9 s (bands at 42 k-points) to 24 s (bands at 320 k-points) on 16 vCPUs (AMD EPYC), summing to 1.7 min.", "BoltzTraP2, band interpolation and Boltzmann transport (12 atoms, 4 bands, 548 irreducible k-points): 13 s on 4 vCPUs (AMD EPYC).", "Together these used 28 vCPU-minutes."]}}